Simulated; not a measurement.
{"formula": "Cs2PbSn2S4", "space_group": "C2/m", "property": "band gap", "method": {"name": "HSE06, without phonons or spin–orbit coupling, but for the values that name the coupling", "program": "dft", "known_error": "In our tests on 150 semiconductors to which it gave 1 to 4 eV, HSE06 missed the measured gap by 0.3 eV on average, and was up to about 1 eV too narrow in ionic ones."}, "notes": ["HSE06's band edges were sought on its k-mesh, at points where the ground state's bands lie at or near their edges, and where its own levels pointed to a narrower gap. So a place that symmetry doesn't fix is usually taken from those bands, and is only rough.", "The change that spin–orbit coupling makes to the gap is from HSE06 made self-consistent with it.", "In our tests on 16 gaps under 4 eV, HSE06 with the coupling was 0.2 eV narrower than measured on average, and it can be 1 eV narrower in an ionic crystal.", "Coordinates of k are in the reciprocal axes of the conventional cell."], "structure": {"cell": {"a": 17.736, "b": 4.082, "c": 8.789, "beta": 118.24}, "sites": [["Cs", "4i", 0.1157, 0, 0.5337], ["Pb", "2a", 0, 0, 0], ["Sn", "4i", 0.3052, 0, 0.9489], ["S", "4i", 0.186, 0, 0.2369], ["S", "4i", 0.4541, 0, 0.1954]], "relaxed_in": "r²SCAN+rVV10", "starting_structure": "a calculated one from the Alexandria database"}, "values": {"band_gap_eV": 1.29, "gap_type": "indirect", "valence_top_at": "near k = (0.17, 0.13, 0.27)", "conduction_bottom_at": "zone-boundary point k = (0, 0, 0.5)", "least_direct_gap_eV": 1.4, "least_direct_gap_at": "near k = (0.01, 0.11, 0.5)", "band_gap_with_spin_orbit_eV": 1.2, "least_direct_gap_with_spin_orbit_eV": 1.31}, "ground_state": {"method": "r²SCAN+rVV10", "program": "dft", "energy_above_hull_meV_per_atom": 38, "band_gap_eV": 1.01, "band_gap_with_spin_orbit_eV": 0.92, "magnetic_order": "none"}, "notes_on_the_results": {"notes": ["At their nearest, the two edges' k-points lie 0.27 Å⁻¹ apart."]}, "run_times": {"this_property": ["HSE06 single point with band energies, 2 runs (9 atoms): 10 s (16 k-points, bands at 3 k-points) and 26 s (60 k-points, bands at 5 k-points) on 16 vCPUs (Intel Xeon).", "HSE06+SOC single point with band energies (9 atoms, 16 k-points, bands at 3 k-points): 96 s on 16 vCPUs (Intel Xeon).", "Together these used 35 vCPU-minutes."]}}